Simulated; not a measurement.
{"formula": "Cs2Ta3Cl9", "space_group": "C2/m", "property": "relaxed structure and formation energy", "method": {"name": "r²SCAN+rVV10", "program": "dft"}, "notes": ["The values with spin–orbit coupling rest on a further run, with no atom moved. All the others leave it out.", "The hull is built from a list of measured and predicted phases of these elements, in the same method. Most of those were relaxed by a learned potential and then loosely by DFT, which in a few left the potential's cell as it was.", "In our tests the cohesive energies of 22 transition metals missed by 0.4 eV per atom on average, and a compound carries its elements' errors in proportion.", "A label such as Ta1 counts that element's sites, in the structure's order.", "The formation energy is relative to bcc Cs, bcc Ta and Cl₂ molecules.", "Our list of phases has no other structure of this formula, so none was compared.", "The gap of a halide in r²SCAN+rVV10 is typically 25 to 35% too narrow, by our tests.", "With spin–orbit coupling a gap in r²SCAN+rVV10 is usually too narrow, so it needn't be nearer the real one than the gap without."], "caution": "Some of these results are doubtful; see the notes after them.", "values": {"formation_energy_eV_per_atom": -1.828, "energy_above_hull_meV_per_atom": 0, "cohesive_energy_eV_per_atom": 4.57, "band_gap_eV": 1.49, "gap_is_direct": false, "least_direct_gap_eV": 1.56, "density_g_per_cm3": 4.85, "volume_Å3_per_atom": 27.59, "magnetic_order": "none", "formation_energy_with_spin_orbit_eV_per_atom": -1.825, "band_gap_with_spin_orbit_eV": 1.39, "least_direct_gap_with_spin_orbit_eV": 1.46, "dimensions_of_bonding": 3, "is_polar": false, "nearest_neighbours_Å": {"Ta–Cl": 2.46, "Cs–Cl": 3.33}, "neighbours": {"Cs": "10 Cl at 3.33 to 3.92 Å [1 more Cl at 4.28 Å]", "Ta1 and Ta2": "5 Cl at 2.46 to 2.59 Å and 4 Ta at 2.88 to 2.89 Å", "Cl1 and Cl4": "2 Ta at 2.46 to 2.47 Å (71 to 72° apart) and 2 Cs at 3.59 to 3.89 Å", "Cl2": "2 Ta at 2.49 Å (71° apart) and 4 Cs (2 at 3.88 and 2 at 3.92 Å)", "Cl3": "1 Ta at 2.54 Å and 2 Cs at 3.33 Å", "Cl5": "1 Ta at 2.59 Å and 3 Cs (1 at 3.34, 1 at 3.36 and 1 at 3.41 Å)", "Cl6": "2 Ta at 2.47 Å (72° apart) and 1 Cs at 3.59 Å"}, "lowest_mixture_of_other_formulas": [{"formula": "Cs2TaCl6", "space_group": "I4/mmm", "share_of_atoms": 0.643, "formation_energy_eV_per_atom": -2.044, "structure_is_from": "the Materials Project"}, {"formula": "Ta3Cl7", "space_group": "Cmce", "share_of_atoms": 0.306, "formation_energy_eV_per_atom": -1.56, "structure_is_by_analogy": true}, {"formula": "Ta", "space_group": "P-42_1m", "share_of_atoms": 0.051, "formation_energy_eV_per_atom": -0.005, "lies_below_the_elements_reference": true, "structure_is_from": "the Materials Project"}], "energy_above_that_mixture_meV_per_atom": -36}, "structure": {"cell": {"a": 11.241, "b": 15.846, "c": 10.053, "beta": 120.37}, "sites": [["Cs", "8j", 0.1018, 0.1468, 0.326], ["Ta", "4i", 0.4126, 0, 0.1363], ["Ta", "8j", 0.1351, 0.409, 0.1358], ["Cl", "4g", 0, 0.2823, 0], ["Cl", "4i", 0.1738, 0, 0.6724], ["Cl", "4i", 0.3038, 0, 0.3046], ["Cl", "8j", 0.0568, 0.3903, 0.3228], ["Cl", "8j", 0.1931, 0.2065, 0.6918], ["Cl", "8j", 0.2352, 0.1097, 1.0004]], "relaxed_in": "r²SCAN+rVV10", "before_relaxation": {"source": "a calculated one from the Alexandria database", "space_group": "C2/m", "cell": {"a": 10.962, "b": 17.838, "c": 10.296, "beta": 117.26}, "sites": [["Cs", "8j", 0.1114, 0.1575, 0.3181], ["Ta", "4i", 0.3916, 0, 0.1189], ["Ta", "8j", 0.1277, 0.4185, 0.1352], ["Cl", "4g", 0, 0.3053, 0], ["Cl", "4i", 0.1935, 0, 0.6784], ["Cl", "4i", 0.254, 0, 0.2663], ["Cl", "8j", 0.0234, 0.4028, 0.3018], ["Cl", "8j", 0.208, 0.185, 0.6903], ["Cl", "8j", 0.2191, 0.098, 0.981]]}}, "notes_on_the_results": {"notes": ["DFT reaches this structure both by itself and after a learned potential has taken the relaxation's first steps. No distortion of lower symmetry was looked for, except any that an order of spins or orbitals brings, so the crystal may be unstable against one.", "The crystal's relaxation moved far from the starting structure.", "Through its 5 Cl, each Ta shares corners with 4 Ta (Ta–Cl–Ta 71 to 72°). That count leaves out Cs.", "No moments survive from a start with parallel spins.", "The band gap is indirect, from the zone-boundary point k = (0, 0, 0.5) to Γ. The least direct gap lies at Γ. Here k is in the reciprocal axes of the conventional cell."], "on_the_method": {"known_error": "On compounds with a large volume per atom in our tests, it missed measured formation enthalpies by 0.06 eV per atom and volumes by 1.7% on average. Its competing phases and elements may have used any of our builds. Put on one zero, their energies agreed within 0.13 meV per atom in nine of ten, but about one magnetic run in fifty ended in another state."}}, "run_times": {"relaxation_and_ground_state": ["The learned potential PET-MAD, first guess at the structure, which DFT may not use (28 atoms): 16 s on 4 vCPUs (Intel Xeon).", "r²SCAN+rVV10 single point, 3 runs (28 atoms): from 19 s (20 k-points, spin-polarised) to 35 s (18 k-points, spin-polarised) on 16 vCPUs (Intel Xeon), summing to 76 s.", "r²SCAN+rVV10 single point (28 atoms, 8 k-points): 18 s on 4 vCPUs (Intel Xeon).", "r²SCAN+rVV10 relaxation, 4 runs (28 atoms): from 5 s (16 k-points, 2 steps) to 22 s (20 k-points, 7 steps) on 16 vCPUs, summing to 55 s.", "r²SCAN+rVV10 single point with band energies, 2 runs (28 atoms, 16 k-points): 16 s (bands at 21 k-points) and 61 s (bands at 54 k-points) on 16 vCPUs (Intel Xeon).", "r²SCAN+rVV10+SOC single point with band energies, 2 runs (28 atoms, 8 k-points): 30 s (bands at 11 k-points) and 56 s (with a search for the band edges over many further k-points) on 16 vCPUs (Intel Xeon).", "Together these used 81 vCPU-minutes."]}}